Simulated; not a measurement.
{"formula": "Sc2Co3Ga5", "space_group": "Ibam", "property": "relaxed structure and formation energy", "method": {"name": "r²SCAN", "program": "dft", "known_error": "On magnetic metals in our tests, it missed measured formation enthalpies by 0.08 eV per atom and volumes by 2% on average. Its competing phases and elements may have used any of our builds. Put on one zero, their energies agreed within 0.13 meV per atom in nine of ten, but about one magnetic run in fifty ended in another state."}, "notes": ["A learned potential took the relaxation's first steps, and DFT finished it. No distortion of lower symmetry was looked for, except any that an order of spins or orbitals brings, so the crystal may be unstable against one.", "The hull is built from a list of measured and predicted phases of these elements, in the same method. Most of those were relaxed by a learned potential and then loosely by DFT, which in a few left the potential's cell as it was.", "In our tests the cohesive energies of 22 transition metals missed by 0.4 eV per atom on average, and a compound carries its elements' errors in proportion.", "The states at the Fermi level are averaged over about 0.1 eV.", "A label such as Co1 counts that element's sites, in the structure's order.", "The formation energy is relative to hcp Sc (ferromagnetic in r²SCAN, unlike the real metal; the moments lower that metal by about 40 meV per Sc atom), ferromagnetic fcc Co (lower in r²SCAN than its usual form) and α-Ga.", "Our list of phases has no other structure of this formula, so none was compared.", "r²SCAN puts the magnetic metals Cr, Fe and Co too low in energy beside many of their compounds, so one that has been made can seem unstable, most of all where that element is among its competing phases. In our tests, the formation energies of CoSb, Co₂P, Zr₂Co, HfCo₂, FeGe, FeSi and Cr₃Si lay about 0.1 to 0.2 eV per atom above measured ones, but those of Pt's alloys with Cr or Fe (CrPt₃, FePt, FePt₃ and Fe₃Pt) lay about as far below.", "r²SCAN can give a metal moments that are too large, or that the real one lacks, and can choose the wrong order."], "values": {"formation_energy_eV_per_atom": -0.417, "energy_above_hull_meV_per_atom": 47, "cohesive_energy_eV_per_atom": 4.06, "band_gap_eV": 0.0, "states_at_fermi_level_per_eV_per_atom": 0.35, "unenhanced_sommerfeld_coefficient_mJ_per_K2_per_mol_of_atoms": 0.82, "density_g_per_cm3": 6.84, "volume_Å3_per_atom": 14.94, "magnetic_order": "antiferromagnetic", "kind_of_order_is_decided_in_this_method": true, "net_moment_μB_per_formula_unit": 0.0, "dimensions_of_bonding": 3, "is_polar": false, "nearest_neighbours_Å": {"Co–Ga": 2.31, "Sc–Co": 2.74}, "neighbours": {"Sc": "4 Co (1 at 2.74, 2 at 2.93 and 1 at 3.06 Å), 10 Ga at 2.88 to 3.32 Å and 2 Sc at 3.62 Å [2 more Co at 3.46 Å]", "Co1": "6 Ga (4 at 2.42 and 2 at 2.46 Å) and 2 Co at 2.62 Å", "Co2": "5 Ga (1 at 2.31, 2 at 2.35 and 2 at 2.41 Å), 4 Sc (1 at 2.74, 2 at 2.93 and 1 at 3.06 Å) and 2 Co at 2.98 Å", "Ga1": "4 Co at 2.41 Å, 2 Ga at 2.62 Å and 4 Sc at 3.05 Å", "Ga2": "3 Co (2 at 2.35 and 1 at 2.46 Å), 4 Ga (2 at 2.62 and 2 at 2.65 Å) and 4 Sc (2 at 2.96 and 2 at 3.04 Å)", "Ga3": "3 Co (1 at 2.31 and 2 at 2.42 Å), 2 Ga at 2.65 Å and 4 Sc (2 at 2.88, 1 at 2.98 and 1 at 3.32 Å) [4 more Ga at 3.28 Å]"}, "lowest_mixture_of_other_formulas": [{"formula": "ScCo6Ga6", "space_group": "Immm", "share_of_atoms": 0.5, "formation_energy_eV_per_atom": -0.296, "structure_is_by_analogy": true}, {"formula": "Sc3CoGa5", "space_group": "P-62m", "share_of_atoms": 0.485, "formation_energy_eV_per_atom": -0.651, "structure_is_by_analogy": true}, {"formula": "Co", "share_of_atoms": 0.015}], "energy_above_that_mixture_meV_per_atom": 47}, "structure": {"cell": {"a": 9.236, "b": 12.36, "c": 5.236}, "sites": [["Sc", "8j", 0.2193, 0.3485, 0], ["Co", "4a", 0, 0, 0.25], ["Co", "8j", 0.0769, 0.6535, 0], ["Ga", "4b", 0.5, 0, 0.25], ["Ga", "8g", 0, 0.1991, 0.25], ["Ga", "8j", 0.1927, 0.0803, 0]], "relaxed_in": "r²SCAN", "before_relaxation": {"source": "a calculated one from the Alexandria database", "space_group": "Ibam", "cell": {"a": 9.209, "b": 12.475, "c": 5.33}, "sites": [["Sc", "8j", 0.22, 0.3468, 0], ["Co", "4a", 0, 0, 0.25], ["Co", "8j", 0.0741, 0.6545, 0], ["Ga", "4b", 0.5, 0, 0.25], ["Ga", "8g", 0, 0.1969, 0.25], ["Ga", "8j", 0.1933, 0.0764, 0]]}}, "notes_on_the_results": {"notes": ["The relaxed crystal is itself among the listed phases, one from Alexandria."]}, "run_times": {"relaxation_and_ground_state": ["The learned potential PET-OMat, first guess at the structure, which DFT may not use (20 atoms): 10 s on 4 vCPUs (Intel Xeon).", "r²SCAN single point, 15 runs: from 26 s (20 atoms, 135 k-points, light settings) to 5.7 min (80 atoms, 36 k-points, spin-polarised, light settings) on 4 vCPUs, summing to 30 min.", "r²SCAN single point (40 atoms, 72 k-points, spin-polarised, light settings): 93 s on 16 vCPUs (AMD EPYC).", "r²SCAN relaxation, 4 runs (20 atoms, 135 k-points): from 52 s (5 steps) to 6.0 min (spin-polarised, 6 steps) on 4 vCPUs, summing to 15 min.", "r²SCAN relaxation, 4 runs (40 atoms, spin-polarised): from 3.0 min (60 k-points, 7 steps) to 4.1 min (80 k-points, 6 steps) on 16 vCPUs (AMD EPYC), summing to 13 min.", "r²SCAN single point with band energies (40 atoms, 144 k-points, bands at 102 k-points, spin-polarised): 8.7 min on 16 vCPUs (Intel Xeon).", "Together these used 9.3 vCPU-hours."]}}